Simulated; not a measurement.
{"formula": "Cs2TlCrCl6", "space_group": "Fm-3m", "property": "magnetic ground state among collinear orders", "method": {"name": "r²SCAN+U+rVV10 (U = 1 eV on Cr)", "program": "dft", "known_error": "On oxides and halides with a U in our tests, it told rightly whether a magnet has a net moment or is an antiferromagnet in 158 of 184, missed measured ordered moments by 0.3 μB on average, and gave an order to 10 of 11 that really have none. Its competing phases and elements may have used any of our builds. Put on one zero, their energies agreed within 0.13 meV per atom in nine of ten, but about one magnetic run in fifty ended in another state."}, "notes": ["The moments are spins alone, and a site's is that within a sphere whose radius is about 0.4 of its atom's shortest bond.", "The values with spin–orbit coupling rest on a further run, with no atom moved and the spins started along c. All the others leave it out.", "In our tests on five chlorides and bromides, the gap in r²SCAN with a U was up to 1.5 eV too narrow."], "caution": "Some of these results are doubtful; see the notes after them.", "values": {"magnetic_order": "antiferromagnetic", "kind_of_order_is_decided_in_this_method": true, "net_moment_μB_per_formula_unit": 0.0, "site_moments_μB": {"Cr": [2.77, -2.77]}, "with_spin_orbit": {"sizes_of_spin_moments_μB": {"Cr": 2.77}}, "without_it_on_the_same_k_points": {"sizes_of_spin_moments_μB": {"Cr": 2.77}}, "list_of_orders": [{"order": "the ground state's order (spins opposed in half of the Cr–Cr pairs at 7.54 Å)", "energy_meV_per_magnetic_atom": -6.9}, {"order": "spins opposed in 2/3 of the Cr–Cr pairs at 7.54 Å", "energy_meV_per_magnetic_atom": -1.9}, {"order": "parallel spins", "energy_meV_per_magnetic_atom": 0}, {"order": "no moments", "energy_meV_per_magnetic_atom": 3634}]}, "structure": {"cell": {"a": 10.656}, "sites": [["Cs", "8c", 0.25, 0.25, 0.25], ["Tl", "4a", 0, 0, 0], ["Cr", "4b", 0.5, 0.5, 0.5], ["Cl", "24e", 0.2786, 0, 0]], "relaxed_in": "r²SCAN+U+rVV10 (U = 1 eV on Cr)", "starting_structure": "a calculated one from the Alexandria database"}, "ground_state": {"method": "r²SCAN+U+rVV10", "program": "dft", "energy_above_hull_meV_per_atom": 6}, "notes_on_the_results": {"notes": ["By their coarse meshes of k-points, the list's energies can be several meV off.", "Spins are opposed in half of the Cr–Cr pairs at 7.54 Å and in all at 10.66 Å. The spins form alternating (111) layers, 6.2 Å apart. With its spins parallel, the net moment is 3.00 μB per formula unit, which counts the spin outside the spheres too.", "This is the lowest state found from four collinear starts. The list's distances and energies, per Cr, are from rougher runs with fewer k-points, on the structure relaxed from parallel spins. With the two compared states relaxed and with the full k-points, this state lies 5.1 meV per Cr below parallel spins. In the list, the state at +3634 is a metal."]}}